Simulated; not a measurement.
{"formula": "GaTe", "space_group": "P6_3/mmc", "property": "point defect", "of": {"defect": "As on Te's site"}, "method": {"name": "DD-RSH-CAM supercell at one k-point, with the atoms held where r²SCAN+rVV10 left them after a search in PBEsol, and corrected for its size", "program": "VASP 6.6.1, with our DFT code for the band gap and the permittivities, and pydefect 0.10.1 for the correction", "known_error": "Four deep acceptors' levels were 0.4 to 1.2 eV deeper than measured."}, "notes": ["Charges from +1 to −1 were calculated, in a supercell of 56 atoms whose images lie 10.8 Å apart. There, at one mean-value k-point, away from Γ, VASP relaxed six defect structures with PBEsol, and then, with r²SCAN+rVV10, the best at each charge that the defect held. A relaxation stops, often at its first step in the second functional, once it is predicted to gain under 4 meV more in the first or 8 meV in the second, and that gain is counted. One that runs out of steps may have up to 50 meV left. The size correction (after Kumagai and Oba) uses a static permittivity of 7.1 to 11.5 by axis.", "Only the nearest neighbours are listed, so longer bonds may be left out.", "A shallow level's depth isn't the hybrid's own, since the model takes its mass and permittivity from the study in r²SCAN.", "The remaining notes are on the crystal's structure and ground state.", "Without spin–orbit coupling, a narrow gap in r²SCAN+rVV10 of a compound of Sb, Te, Hg or Tl can be too wide as well as too narrow."], "values": {"host_band_gap_eV": 1.11, "stable_charges": [0, -1], "transition_levels": [{"charges": "0/-1", "above_valence_band_eV": 0.04, "below_conduction_band_eV": 1.07, "kind": "shallow acceptor"}]}, "structure": {"cell": {"a": 4.068, "c": 16.986}, "sites": [["Ga", "4f", "1/3", "2/3", 0.1786], ["Te", "4f", "1/3", "2/3", 0.6044]], "relaxed_in": "r²SCAN+rVV10", "starting_structure": "a calculated one from the Materials Project"}, "ground_state": {"method": "r²SCAN+rVV10", "program": "our DFT code", "energy_above_hull_meV_per_atom": 0, "magnetic_order": "none"}, "notes_on_the_results": {"notes": ["VASP then ran DD-RSH-CAM on two of the defect's structures and on the perfect cell, with the atoms held. Those are the states that were stable in r²SCAN or might become so, and the hybrid hasn't tested any other charge. The valence-band top is the perfect cell's highest level, moved by r²SCAN's step from its k-point to the true top, and the gap of 1.1 eV is DD-RSH-CAM's by our DFT code. These values leave out spin–orbit coupling, which narrows the ground state's gap by 0.09 eV. DD-RSH-CAM's share of exact exchange falls from 100% at short range to 12% at long range, which is the inverse of the crystal's electronic permittivity, and is half way between at 0.4 Å.", "As the Fermi level rises through the gap, the defect's charge goes from 0 to −1. (0/−1) is shallow: no deeper state of its hole was found, and a hydrogen-like model with a calculated band mass of 0.27 free-electron masses binds it by roughly 0.038 eV. No positive state was found to be stable in the gap.", "Counting from the valence-band top, the study from r²SCAN+rVV10's energies, in HSE06's gap of 0.9 eV, has (0/−1) shallow, about 0.038 eV from the valence-band top by a hydrogen-like model.", "At a charge of −1, it has 3 Ga at 2.45 Å, where Te had 3 Ga at 2.66 Å."]}, "run_times": {"this_property": ["Our DFT code, r²SCAN DFPT permittivity and Born charges with their ground state (8 atoms, 128 k-points, 432-point k-mesh for the density and further k-points of its own for the field's response): 80 s on 16 vCPUs (Intel Xeon).", "Our DFT code, RPA@r²SCAN dielectric matrix at one q-point with its ground state (8 atoms, 4 k-points, 1,015 empty bands, 150 eV screening cutoff): 17 s on 16 vCPUs (Intel Xeon).", "Our DFT code, DD-RSH-CAM single point (8 atoms, 98 k-points): 50 s on 16 vCPUs (AMD EPYC).", "Our DFT code, DD-RSH-CAM's screened stand-in single point with band energies (8 atoms, 98 k-points, bands at 1 k-point): 54 s on 16 vCPUs (AMD EPYC).", "Our DFT code, r²SCAN single point, 2 runs (8 atoms): 8 s (72 k-points) and 10 s (243 k-points) on 4 vCPUs (AMD EPYC).", "Our DFT code, r²SCAN single point with band energies, 4 runs (8 atoms): from 7 s (98 k-points, bands at 4 k-points) to 18 s (128 k-points, bands at 79 k-points) on 4 vCPUs (AMD EPYC), summing to 44 s.", "Our DFT code, HSE06 single point with band energies (8 atoms, 98 k-points, bands at 1 k-point): 41 s on 16 vCPUs (AMD EPYC).", "Our DFT code, r²SCAN DFPT Γ-point phonons, permittivity and Born charges with their ground state (8 atoms, 128 k-points, 432-point k-mesh for the density and further k-points of its own for the field's response): 47 s on 16 vCPUs (AMD EPYC).", "pydefect, finite-size charge corrections, 7 runs: 2 to 4 s each on 4 vCPUs (Intel Xeon), summing to 18 s.", "Its runs, timed or not, include those on the perfect crystal, and the semilocal search for the defect's structures."]}}